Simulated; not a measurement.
{"formula": "CsNb2PS10", "space_group": "Pc", "property": "relaxed structure and formation energy", "method": {"name": "r²SCAN+rVV10", "program": "dft"}, "notes": ["DFT took every step of the relaxation. No distortion of lower symmetry was looked for, except any that an order of spins or orbitals brings, so the crystal may be unstable against one.", "The hull is built from a list of measured and predicted phases of these elements, in the same method. Most of those were relaxed by a learned potential and then loosely by DFT, which in a few left the potential's cell as it was.", "In our tests the cohesive energies of 22 transition metals missed by 0.4 eV per atom on average, and a compound carries its elements' errors in proportion.", "A label such as Cs1 counts that element's sites, in the structure's order.", "The formation energy is relative to bcc Cs, bcc Nb, black P (measured enthalpies usually start from red P or else from white P, which lies higher) and orthorhombic S₈.", "Our list of phases has no other structure of this formula, so none was compared.", "The gap in r²SCAN+rVV10 is typically 20 to 30% too narrow, by our tests."], "values": {"formation_energy_eV_per_atom": -0.884, "energy_above_hull_meV_per_atom": 0, "cohesive_energy_eV_per_atom": 4.36, "band_gap_eV": 1.71, "gap_is_direct": false, "least_direct_gap_eV": 1.73, "density_g_per_cm3": 3.27, "volume_Å3_per_atom": 24.32, "magnetic_order": "none", "dimensions_of_bonding": 3, "is_polar": true, "nearest_neighbours_Å": {"P–S": 1.97, "S–S": 2.03, "Nb–S": 2.47, "Cs–S": 3.48}, "neighbours": {"Cs1": "10 S at 3.48 to 3.94 Å [1 more S at 4.18 Å]", "Cs2": "10 S at 3.51 to 3.97 Å [1 more S at 4.20 Å]", "Nb1, Nb2, Nb3 and Nb4": "8 S at 2.47 to 2.67 Å and 1 Nb at 2.88 Å", "P1 and P2": "4 S at 1.97 to 2.09 Å", "S1 and S11": "1 P at 1.97 to 1.98 Å and 2 Cs at 3.52 to 3.74 Å", "S2, S4, S7, S9, S12, S14, S17, S18 and S19": "1 S at 2.03 to 2.06 Å, 2 Nb at 2.47 to 2.60 Å and 1 Cs at 3.49 to 3.88 Å", "S3 and S13": "1 P at 2.09 Å and 2 Nb at 2.65 to 2.67 Å", "S5": "1 P at 2.06 Å, 1 Nb at 2.60 Å (P–S–Nb 92°) and 2 Cs at 3.55 and 3.94 Å", "S6 and S16": "1 P at 2.05 to 2.06 Å, 1 Nb at 2.57 to 2.58 Å (P–S–Nb 91 to 92°) and 1 Cs at 3.69 Å", "S8 and S20": "1 S at 2.03 Å and 2 Nb at 2.48 to 2.53 Å", "S10": "1 S at 2.03 Å, 2 Nb at 2.47 and 2.53 Å and 1 Cs at 3.97 Å", "S15": "1 P at 2.06 Å, 1 Nb at 2.61 Å (P–S–Nb 92°) and 2 Cs at 3.48 and 3.97 Å"}, "shortest_distances_of_other_pairs_Å": {"Cs–P": 4.08}, "lowest_mixture_of_other_formulas": [{"formula": "CsNb2P2S12", "space_group": "Ibca", "share_of_atoms": 0.405, "formation_energy_eV_per_atom": -0.787, "structure_is_by_analogy": true}, {"formula": "NbS3", "space_group": "P2_1/m", "share_of_atoms": 0.381, "formation_energy_eV_per_atom": -0.973, "structure_is_from": "the Materials Project"}, {"formula": "Cs4P2S9", "space_group": "C2/c", "share_of_atoms": 0.179, "formation_energy_eV_per_atom": -0.973, "structure_is_by_analogy": true}, {"formula": "S", "share_of_atoms": 0.036}], "energy_above_that_mixture_meV_per_atom": -21}, "structure": {"cell": {"a": 14.083, "b": 7.499, "c": 13.018, "beta": 97.76}, "sites": [["Cs", "2a", 0, 0.0066, 0], ["Cs", "2a", 0.4982, 0.0241, 0.7543], ["Nb", "2a", 0.2703, 0.4319, 0.1098], ["Nb", "2a", 0.2735, 0.4435, 0.4013], ["Nb", "2a", 0.7738, 0.4403, 0.872], ["Nb", "2a", 0.7777, 0.4352, 0.1635], ["P", "2a", 0.1992, 0.0944, 0.2532], ["P", "2a", 0.7013, 0.0944, 0.0091], ["S", "2a", 0.1023, 0.0953, 0.7551], ["S", "2a", 0.1401, 0.3809, 0.9565], ["S", "2a", 0.1453, 0.3544, 0.2403], ["S", "2a", 0.1484, 0.3678, 0.5172], ["S", "2a", 0.2681, 0.0866, 0.1235], ["S", "2a", 0.2937, 0.1032, 0.388], ["S", "2a", 0.301, 0.3396, 0.7563], ["S", "2a", 0.3946, 0.3498, 1.0006], ["S", "2a", 0.3969, 0.4521, 0.2743], ["S", "2a", 0.4036, 0.3911, 0.5453], ["S", "2a", 0.6038, 0.095, 0.5091], ["S", "2a", 0.6443, 0.3918, 0.7198], ["S", "2a", 0.6493, 0.3559, 0.0016], ["S", "2a", 0.6522, 0.3561, 0.2793], ["S", "2a", 0.7689, 0.0922, 0.8783], ["S", "2a", 0.7966, 0.0971, 0.1434], ["S", "2a", 0.8058, 0.3389, 0.5229], ["S", "2a", 0.9005, 0.4512, 0.036], ["S", "2a", 0.9034, 0.3709, 0.3107], ["S", "2a", 0.9028, 0.3703, 0.7659]], "relaxed_in": "r²SCAN+rVV10", "before_relaxation": {"source": "a calculated one from the Materials Project", "space_group": "Pc", "cell": {"a": 14.457, "b": 7.764, "c": 13.171, "beta": 95.54}, "sites": [["Cs", "2a", 0, 0.0004, 0], ["Cs", "2a", 0.499, 0.0181, 0.7556], ["Nb", "2a", 0.2697, 0.4312, 0.1062], ["Nb", "2a", 0.272, 0.4434, 0.3967], ["Nb", "2a", 0.7728, 0.4392, 0.873], ["Nb", "2a", 0.7756, 0.4347, 0.1636], ["P", "2a", 0.1995, 0.1, 0.2513], ["P", "2a", 0.7013, 0.0998, 0.0116], ["S", "2a", 0.105, 0.086, 0.7529], ["S", "2a", 0.1438, 0.3791, 0.9579], ["S", "2a", 0.1486, 0.3548, 0.2412], ["S", "2a", 0.149, 0.3768, 0.5175], ["S", "2a", 0.2708, 0.0959, 0.1224], ["S", "2a", 0.2879, 0.1106, 0.3843], ["S", "2a", 0.3002, 0.3463, 0.751], ["S", "2a", 0.3911, 0.3568, 0.9905], ["S", "2a", 0.3922, 0.4505, 0.2646], ["S", "2a", 0.3983, 0.3927, 0.5363], ["S", "2a", 0.606, 0.0853, 0.5103], ["S", "2a", 0.6471, 0.3909, 0.7259], ["S", "2a", 0.6519, 0.3558, 0.0072], ["S", "2a", 0.6527, 0.3648, 0.2852], ["S", "2a", 0.7713, 0.1015, 0.8817], ["S", "2a", 0.7905, 0.1035, 0.1441], ["S", "2a", 0.8042, 0.3466, 0.5222], ["S", "2a", 0.8955, 0.4493, 0.0313], ["S", "2a", 0.8982, 0.3737, 0.306], ["S", "2a", 0.8984, 0.3757, 0.7602]]}}, "notes_on_the_results": {"notes": ["Through its 8 S, each Nb shares faces with 2 Nb, and an edge with 1 P. Through its 4 S, each P shares edges with 2 Nb. That count leaves out Cs.", "The relaxed crystal is itself among the listed phases, one from the Materials Project, and the Materials Project or the COD lists a sample in its space group.", "No moments survive from a start with parallel spins.", "The band gap is indirect, from the zone-boundary point k = (0.5, 0.5, 0) to a point near k = (0.07, 0.5, −0.43). The least direct gap lies at a point near k = (0.06, 0.5, 0.32). Here k is in the reciprocal axes of the conventional cell."], "on_the_method": {"known_error": "On compounds with a large volume per atom in our tests, it missed measured formation enthalpies by 0.06 eV per atom and volumes by 1.7% on average. Its competing phases and elements may have used any of our builds. Put on one zero, their energies agreed within 0.13 meV per atom in nine of ten, but about one magnetic run in fifty ended in another state."}}, "run_times": {"relaxation_and_ground_state": ["The learned potential PET-MAD, first guess at the structure, which DFT may not use (56 atoms): 27 s on 4 vCPUs (AMD EPYC).", "r²SCAN+rVV10 single point, 4 runs (56 atoms): from 28 s (32 k-points) to 46 s (12 k-points, spin-polarised) on 16 vCPUs (AMD EPYC), summing to 2.6 min.", "r²SCAN+rVV10 relaxation, 4 runs (56 atoms): from 21 s (12 k-points, 2 steps) to 79 s (12 k-points, 10 steps) on 16 vCPUs (AMD EPYC), summing to 2.9 min.", "r²SCAN+rVV10 single point with band energies, 3 runs (56 atoms, 12 k-points): from 85 s (bands at 68 k-points) to 1.7 min (bands at 64 k-points) on 16 vCPUs (AMD EPYC), summing to 4.6 min.", "Together these used 2.7 vCPU-hours."]}}